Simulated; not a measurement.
{"formula": "Ni3TeO6", "space_group": "R3", "property": "relaxed structure and ground state", "method": {"name": "rev-vdW-DF2", "program": "VASP 6.6.1", "in_general": "The crystal is relaxed with density functional theory in VASP, a plane-wave PAW code, using rev-vdW-DF2, a nonlocal van der Waals functional, with spin. DFT starts from a learned potential's guess (PET-MAD or PET-OMat) where that lies near the starting structure, and from the starting structure too where the guess goes far. A few collinear magnetic orders are tried wherever a moment survives, and the relaxation keeps the starting symmetry unless such an order lowers it. All this is at 0 K, for perfectly ordered crystals, without zero-point energy, spin–orbit coupling or a Hubbard U. VASP gives the energies, forces and stresses, and our own optimiser moves the atoms and the cell, with the stress corrected for the finite cutoff.", "caveats": ["This functional's exchange is a GGA's, which makes a magnetic insulator's gap far too narrow, or closes it. In our test rev-vdW-DF2 gave NiCl₂ 1.0 eV, where HSE06 gave 4.2."]}, "notes": ["This functional's exchange is a GGA's, which makes a magnetic insulator's gap far too narrow, or closes it. In our test rev-vdW-DF2 gave NiCl₂ 1.0 eV, where HSE06 gave 4.2."], "structure": {"cell": {"a": 5.118, "c": 13.828}, "sites": [["Ni", "3a", 0, 0, 0], ["Ni", "3a", 0, 0, 0.2022], ["Ni", "3a", 0, 0, 0.4958], ["Te", "3a", 0, 0, 0.6956], ["O", "9b", 0.0284, 0.6728, 0.7629], ["O", "9b", 0.0304, 0.3672, 0.2658]], "relaxed_in": "rev-vdW-DF2", "starting_structure": "a measured one from the Crystallography Open Database", "before_relaxation": {"space_group": "R3", "cell": {"a": 5.109, "c": 13.767}, "sites": [["Ni", "3a", 0, 0, 0], ["Ni", "3a", 0, 0, 0.2017], ["Ni", "3a", 0, 0, 0.4939], ["Te", "3a", 0, 0, 0.6958], ["O", "9b", 0.032, 0.6917, 0.7659], ["O", "9b", 0.04, 0.3702, 0.2718]]}}, "values": {"volume_Å3_per_atom": 10.46, "density_g_per_cm3": 6.35, "formation_energy_eV_per_atom": -0.912, "band_gap_eV": 0.22, "least_direct_gap_eV": 0.36, "magnetic_order": "ferrimagnetic", "net_spin_moment_μB_per_formula_unit": 2.0, "largest_atomic_spin_moment_μB": 1.47}, "measured": ["Measured at 292 K: a = 5.109 Å and c = 13.767 Å (Becker and Berger, Acta Crystallographica E, 2006; COD 2211031). The relaxed volume is 0.8% larger. In the measured cell, the relaxed fractional coordinates put every atom within 0.09 Å of its measured place. One Te atom's 6 nearest O in the measured crystal lie at a mean of 1.94 Å, and in the relaxed one the same atoms lie at a mean of 2.01 Å. Either the calculation or the measurement may be at fault, since published coordinates are often much less sure than the cell."], "notes_on_the_results": {"notes": ["Relaxed Ni₃TeO₆: space group R3, 10 atoms in the primitive cell, 10.46 Å³ per atom, 6.35 g/cm³", "Neighbours: Ni1 has 6 O (3 at 2.01 and 3 at 2.06 Å) [NiO₆ octahedron, angles 83 to 100°]. Ni2 has 6 O (3 at 2.01 and 3 at 2.15 Å) [NiO₆ octahedron, angles 79 to 102°]. Ni3 has 6 O (3 at 2.02 and 3 at 2.10 Å) [NiO₆ octahedron, angles 79 to 101°]. Te has 6 O (3 at 1.98 and 3 at 2.04 Å) [TeO₆ octahedron, angles 82 to 100°]. O1 has 1 Te at 1.98 Å and 3 Ni (1 at 2.02, 1 at 2.06 and 1 at 2.15 Å). O2 has 3 Ni (2 at 2.01 and 1 at 2.10 Å) and 1 Te at 2.04 Å. The shortest Ni–Ni distance is 2.80 Å.", "Formation energy: −0.912 eV per atom, from ferromagnetic fcc Ni (space group Fm-3m), trigonal Te (space group P3_121) and O₂ molecules.", "Magnetism: ferrimagnetic, with a net moment of 2.00 μB per formula unit (μ₀M = 0.223 T). Spins are opposed in all of the Ni1–Ni2 pairs at 2.80 Å and in none of the Ni2–Ni3 pairs at 3.01 Å. The moments within atomic spheres, whose radii are about 0.4 of each atom's shortest bond and so grow with it, are Ni1 −1.32, Ni2 1.47, Ni3 1.41, O1 0.03, O2 0.09 μB.", "This is the lowest state found from 17 collinear starts. On the structure relaxed from parallel spins, rougher runs with fewer k-points give the states these energies in meV per Ni, by the share of pairs that are opposed: this order (all of Ni1–Ni2 at 2.82 Å, none of Ni2–Ni3 at 3.02 Å, all of Ni1–Ni2 at 3.45 Å and all of Ni1–Ni3 at 3.79 Å), −51; none of Ni1–Ni2 at 2.82 Å, none of Ni2–Ni3 at 3.02 Å, all of Ni1–Ni2 at 3.45 Å and all of Ni1–Ni3 at 3.79 Å, −46; none of Ni1–Ni2 at 2.82 Å, all of Ni2–Ni3 at 3.02 Å, none of Ni1–Ni2 at 3.45 Å and all of Ni1–Ni3 at 3.79 Å, −36; parallel, 0. With each relaxed and with the full k-points, this state lies 64 meV per Ni below parallel spins. The list leaves out further states, from −35 up.", "Band gap (rev-vdW-DF2): 0.22 eV, from the top of the valence bands at a point near k = (0, 0, 1.09) in the minority spin to the bottom of the conduction bands at Γ in the other. The least direct gap within one spin is 0.36 eV, at a point near k = (0, 0, 0.09). Here k is in the reciprocal axes of the conventional cell."]}, "run_times": {"this_calculation": ["VASP, rev-vdW-DF2 single point, 10 runs (10 atoms): from 44 s (4×4×4 k-mesh, spin-polarised, light settings) to 3.1 min (6×6×6 k-mesh, spin-polarised) on 16 vCPUs, summing to 14 min.", "VASP, rev-vdW-DF2 single point, 12 runs (20 atoms, spin-polarised, light settings): from 82 s (49 k-points) to 4.7 min (64 k-points) on 32 vCPUs (AMD EPYC), summing to 33 min.", "The learned potential PET-OMat, finite-difference Hessian to precondition DFT's relaxation, 3 runs: from 8 s (10 atoms) to 9 s (20 atoms) on 4 vCPUs (AMD EPYC), summing to 26 s.", "VASP, rev-vdW-DF2 relaxation, 2 runs (10 atoms, 98 k-points, spin-polarised, 5 steps): 4.0 to 5.1 min each on 16 vCPUs.", "VASP, rev-vdW-DF2 relaxation (20 atoms, 49 k-points, spin-polarised, 4 steps): 8.4 min on 32 vCPUs (Intel Xeon).", "VASP, rev-vdW-DF2 single point with band energies (10 atoms, 6×6×6 k-mesh, bands at 265 k-points, spin-polarised): 6.0 min on 16 vCPUs (AMD EPYC).", "Together these used 30 vCPU-hours."]}}